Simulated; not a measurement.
{"formula": "C8H7CuO2S", "space_group": "Pc", "property": "band gap", "method": {"name": "HSE06, without phonons or spin–orbit coupling, but for the values that name the coupling", "program": "dft", "known_error": "In our tests on 80 compounds of Cu or Ag, HSE06 missed the measured gap by 0.35 eV on average, and was usually too narrow."}, "structure": {"cell": {"a": 3.854, "b": 19.069, "c": 6.259, "beta": 125.39}, "sites": [["Cu", "2a", 0.0205, 0.0213, 0.0108], ["H", "2a", 0.0019, 0.4349, -0.0034], ["H", "2a", 0.1183, 0.2447, 0.2334], ["H", "2a", 0.2067, 0.3063, 0.9194], ["H", "2a", 0.2166, 0.1196, 0.3698], ["H", "2a", 0.3374, 0.4658, 0.3279], ["H", "2a", 0.3027, 0.1809, 0.0571], ["H", "2a", 0.7758, 0.4638, 0.1631], ["C", "2a", 0.0458, 0.438, 0.1842], ["C", "2a", 0.1104, 0.3577, 0.4913], ["C", "2a", 0.1585, 0.2829, 0.5677], ["C", "2a", 0.1601, 0.2302, 0.4137], ["C", "2a", 0.208, 0.2652, 0.8002], ["C", "2a", 0.2129, 0.1606, 0.4896], ["C", "2a", 0.2602, 0.1956, 0.8765], ["C", "2a", 0.2657, 0.1432, 0.723], ["O", "2a", 0.0763, 0.3664, 0.2674], ["O", "2a", 0.1032, 0.4057, 0.6163], ["S", "2a", 0.3613, 0.0554, 0.8407]], "relaxed_in": "r²SCAN+rVV10", "starting_structure": "a measured one from the Crystallography Open Database"}, "values": {"band_gap_eV": 2.22, "gap_type": "direct", "valence_top_at": "Γ", "conduction_bottom_at": "Γ", "least_direct_gap_eV": 2.22, "band_gap_with_spin_orbit_eV": 2.22}, "ground_state": {"method": "r²SCAN+rVV10", "program": "dft", "energy_above_hull_meV_per_atom": 201, "band_gap_eV": 1.27, "magnetic_order": "none"}, "notes_on_the_results": {"notes": ["Spin–orbit coupling doesn't change the gap in r²SCAN on this structure, and so is taken not to change HSE06's.", "The remaining notes are on the crystal's structure and ground state.", "Its volume ends 6% smaller than in the measured structure from which it began. The calculation leaves out thermal and zero-point expansion."]}, "run_times": {"this_property": ["HSE06 single point with band energies (38 atoms, 42 k-points, bands at 7 k-points): 53 s on 32 vCPUs (AMD EPYC).", "r²SCAN single point (38 atoms, 24 k-points): 30 s on 4 vCPUs (AMD EPYC).", "r²SCAN single point (38 atoms, 96 k-points): 26 s on 16 vCPUs (AMD EPYC).", "r²SCAN single point with band energies (38 atoms, 24 k-points, bands at 75 k-points): 21 s on 16 vCPUs (AMD EPYC).", "r²SCAN single point with band energies (38 atoms, 24 k-points, bands at 5 k-points): 29 s on 4 vCPUs (AMD EPYC).", "r²SCAN+SOC single point with band energies (38 atoms, 24 k-points, with a search for the band edges over many further k-points): 1.9 min on 16 vCPUs (AMD EPYC).", "Together these used 75 vCPU-minutes.", "Of these, the runs added for a study of the band edges with spin–orbit coupling (methods run: r²SCAN, r²SCAN+SOC) used 46 vCPU-minutes.", "A calculation may also rest on runs that weren't added for it."]}}